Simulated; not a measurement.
{"formula": "Ba3Cr2WO9", "space_group": "P6_3/mmc", "property": "infrared spectrum", "method": {"name": "r²SCAN+U (U = 1 eV on Cr and 3 eV on W), from the harmonic vibrations at Γ and the Born charges, with those charges from Berry phases, and with the electronic permittivity in PBEsol+U (U = 2.8 eV on Cr and 6.2 eV on W)", "program": "dft", "known_error": "In our tests of r²SCAN on 200 measured infrared and Raman lines of 41 crystals, half of the frequencies were within 1.6% and nine in ten within 7%, soft ones worst, but no intensity was compared with a measurement; none of those tests was on a magnet."}, "notes": ["By symmetry, the optical modes are 5A1g + 6E1g + 8E2g, seen in Raman spectra alone; 6A2u + 8E1u, seen in infrared spectra alone; and A1u + 2A2g + 6B1g + 2B1u + B2g + 6B2u + 7E2u, seen in neither.", "Only a few kinds of bond are examined in naming a mode's motion, so it may also stretch others.", "The magnetic order has less symmetry than the atoms, and the modes are averaged over its domains, so any splitting that it causes is left out.", "The lines are at their harmonic, transverse frequencies. Stability away from Γ wasn't calculated. Intensities are areas, averaged over directions and for a mole of the formula as it's written. A relative one has the largest as 100, and is null where symmetry forbids the line. Brackets give the direction of the field that is absorbed. Only the main shares of the kinetic energy are given.", "The values leave out spin–orbit coupling.", "The remaining notes are on the crystal's structure and ground state.", "In our tests on oxides, the gap in r²SCAN with a U missed measured ones by 0.5 eV on average, and was about as often too wide as too narrow.", "r²SCAN+U can choose the wrong magnetic order, or give one to a crystal that really has none."], "caution": "Some of these results are doubtful; see the notes after them.", "structure": {"cell": {"a": 5.711, "c": 14.037}, "sites": [["Ba", "2b", 0, 0, 0.25], ["Ba", "4f", "1/3", "2/3", 0.1019], ["Cr", "4f", "1/3", "2/3", 0.66], ["W", "2a", 0, 0, 0], ["O", "6h", 0.5162, 0.0324, 0.25], ["O", "12k", 0.1603, 0.3206, 0.5782]], "relaxed_in": "r²SCAN+U (U = 1 eV on Cr and 3 eV on W)", "starting_structure": "a calculated one from the Materials Project"}, "values": {"infrared_active_lines": 14, "strongest_line_cm-1": 521, "its_intensity_km_per_mol": 3772, "total_intensity_km_per_mol": 16412, "highest_polar_longitudinal_frequency_cm-1": 726, "lines": [{"frequency_cm-1": 67, "symmetry": "E2u", "relative_intensity": null, "raman_active": false, "kinetic_energy": "Ba 46%, W 34%"}, {"frequency_cm-1": 73, "symmetry": "E2g", "relative_intensity": null, "raman_active": true, "kinetic_energy": "Ba 83%"}, {"frequency_cm-1": 92, "symmetry": "A2u (∥ c)", "relative_intensity": 1, "raman_active": false, "kinetic_energy": "Ba 79%"}, {"frequency_cm-1": 95, "symmetry": "B1g", "relative_intensity": null, "raman_active": false, "kinetic_energy": "Ba 99%"}, {"frequency_cm-1": 103, "symmetry": "B2u", "relative_intensity": null, "raman_active": false, "kinetic_energy": "Ba 99%"}, {"frequency_cm-1": 103, "symmetry": "E1g", "relative_intensity": null, "raman_active": true, "kinetic_energy": "Ba 79%, O 16%"}, {"frequency_cm-1": 110, "symmetry": "A1g", "relative_intensity": null, "raman_active": true, "kinetic_energy": "Ba 99%"}, {"frequency_cm-1": 111, "symmetry": "E1u (⊥ c)", "relative_intensity": 0, "raman_active": false, "kinetic_energy": "Ba 87%"}, {"frequency_cm-1": 124, "symmetry": "E2g", "relative_intensity": null, "raman_active": true, "kinetic_energy": "Ba 98%"}, {"frequency_cm-1": 132, "symmetry": "B1g", "relative_intensity": null, "raman_active": false, "kinetic_energy": "Ba 99%"}, {"frequency_cm-1": 136, "symmetry": "A2u (∥ c)", "relative_intensity": 10, "raman_active": false, "kinetic_energy": "Ba 67%, O 16%"}, {"frequency_cm-1": 138, "symmetry": "E2u", "relative_intensity": null, "raman_active": false, "kinetic_energy": "Ba 54%, W 27%, O 16%"}, {"frequency_cm-1": 141, "symmetry": "E1u (⊥ c)", "relative_intensity": 18, "raman_active": false, "kinetic_energy": "Ba 60%, W 22%"}, {"frequency_cm-1": 152, "symmetry": "E1g", "relative_intensity": null, "raman_active": true, "kinetic_energy": "O 71%, Ba 21%"}, {"frequency_cm-1": 153, "symmetry": "B2u", "relative_intensity": null, "raman_active": false, "kinetic_energy": "W 78%, O 18%"}, {"frequency_cm-1": 155, "symmetry": "A2g", "relative_intensity": null, "raman_active": false, "kinetic_energy": "O 100%"}, {"frequency_cm-1": 170, "symmetry": "E2g", "relative_intensity": null, "raman_active": true, "kinetic_energy": "O 84%"}, {"frequency_cm-1": 196, "symmetry": "B2g", "relative_intensity": null, "raman_active": false, "kinetic_energy": "O 100%"}, {"frequency_cm-1": 199, "symmetry": "B1g", "relative_intensity": null, "raman_active": false, "kinetic_energy": "Cr 77%, O 22%"}, {"frequency_cm-1": 205, "symmetry": "E2g", "relative_intensity": null, "raman_active": true, "kinetic_energy": "O 53%, Cr 40%"}, {"frequency_cm-1": 210, "symmetry": "B1u", "relative_intensity": null, "raman_active": false, "kinetic_energy": "O 100%"}, {"frequency_cm-1": 214, "symmetry": "E1u (⊥ c)", "relative_intensity": 6, "raman_active": false, "kinetic_energy": "O 49%, Cr 33%"}, {"frequency_cm-1": 242, "symmetry": "A2u (∥ c)", "relative_intensity": 0, "raman_active": false, "kinetic_energy": "W 43%, Cr 38%"}, {"frequency_cm-1": 257, "symmetry": "A2g", "relative_intensity": null, "raman_active": false, "kinetic_energy": "O 100%"}, {"frequency_cm-1": 289, "symmetry": "E2u", "relative_intensity": null, "raman_active": false, "kinetic_energy": "Cr 76%"}, {"frequency_cm-1": 294, "symmetry": "A1u", "relative_intensity": null, "raman_active": false, "kinetic_energy": "O 100%"}, {"frequency_cm-1": 295, "symmetry": "E1u (⊥ c)", "relative_intensity": 5, "raman_active": false, "kinetic_energy": "O 87%"}, {"frequency_cm-1": 296, "symmetry": "E1g", "relative_intensity": null, "raman_active": true, "kinetic_energy": "Cr 77%, O 23%"}, {"frequency_cm-1": 299, "symmetry": "E2u", "relative_intensity": null, "raman_active": false, "kinetic_energy": "O 93%"}, {"frequency_cm-1": 307, "symmetry": "B1u", "relative_intensity": null, "raman_active": false, "kinetic_energy": "O 100%"}, {"frequency_cm-1": 331, "symmetry": "E2u", "relative_intensity": null, "raman_active": false, "kinetic_energy": "O 77%, W 19%"}, {"frequency_cm-1": 339, "symmetry": "E1u (⊥ c)", "relative_intensity": 92, "raman_active": false, "kinetic_energy": "O 78%, W 20%"}, {"frequency_cm-1": 348, "symmetry": "A2u (∥ c)", "relative_intensity": 77, "raman_active": false, "kinetic_energy": "O 68%, Cr 19%"}, {"frequency_cm-1": 367, "symmetry": "A1g", "relative_intensity": null, "raman_active": true, "kinetic_energy": "Cr 77%, O 23%"}, {"frequency_cm-1": 372, "symmetry": "B2u", "relative_intensity": null, "raman_active": false, "kinetic_energy": "Cr 72%, O 17%"}, {"frequency_cm-1": 397, "symmetry": "E1u (⊥ c)", "relative_intensity": 26, "raman_active": false, "kinetic_energy": "O 73%, Cr 26%"}, {"frequency_cm-1": 399, "symmetry": "E2g", "relative_intensity": null, "raman_active": true, "kinetic_energy": "O 74%, Cr 26%"}, {"frequency_cm-1": 426, "symmetry": "E1g", "relative_intensity": null, "raman_active": true, "kinetic_energy": "O 91%", "motion": "stretches Cr–O"}, {"frequency_cm-1": 431, "symmetry": "E2g", "relative_intensity": null, "raman_active": true, "kinetic_energy": "O 100%"}, {"frequency_cm-1": 432, "symmetry": "B2u", "relative_intensity": null, "raman_active": false, "kinetic_energy": "O 81%"}, {"frequency_cm-1": 432, "symmetry": "E2u", "relative_intensity": null, "raman_active": false, "kinetic_energy": "O 92%", "motion": "stretches Cr–O"}, {"frequency_cm-1": 433, "symmetry": "B1g", "relative_intensity": null, "raman_active": false, "kinetic_energy": "O 99%"}, {"frequency_cm-1": 437, "symmetry": "E1g", "relative_intensity": null, "raman_active": true, "kinetic_energy": "O 99%"}, {"frequency_cm-1": 453, "symmetry": "A1g", "relative_intensity": null, "raman_active": true, "kinetic_energy": "O 85%"}, {"frequency_cm-1": 485, "symmetry": "A2u (∥ c)", "relative_intensity": 55, "raman_active": false, "kinetic_energy": "O 88%", "motion": "stretches Cr–O"}, {"frequency_cm-1": 521, "symmetry": "E1u (⊥ c)", "relative_intensity": 100, "raman_active": false, "kinetic_energy": "O 85%", "motion": "stretches Cr–O"}, {"frequency_cm-1": 532, "symmetry": "E2g", "relative_intensity": null, "raman_active": true, "kinetic_energy": "O 80%, Cr 19%", "motion": "stretches Cr–O"}, {"frequency_cm-1": 572, "symmetry": "E2u", "relative_intensity": null, "raman_active": false, "kinetic_energy": "O 98%", "motion": "stretches W–O and Cr–O"}, {"frequency_cm-1": 586, "symmetry": "E1u (⊥ c)", "relative_intensity": 29, "raman_active": false, "kinetic_energy": "O 94%", "motion": "stretches W–O and Cr–O"}, {"frequency_cm-1": 610, "symmetry": "E1g", "relative_intensity": null, "raman_active": true, "kinetic_energy": "O 100%", "motion": "stretches W–O and Cr–O"}, {"frequency_cm-1": 613, "symmetry": "B1g", "relative_intensity": null, "raman_active": false, "kinetic_energy": "O 77%, Cr 22%", "motion": "stretches Cr–O"}, {"frequency_cm-1": 615, "symmetry": "E2g", "relative_intensity": null, "raman_active": true, "kinetic_energy": "O 100%", "motion": "stretches W–O and Cr–O"}, {"frequency_cm-1": 628, "symmetry": "B2u", "relative_intensity": null, "raman_active": false, "kinetic_energy": "O 90%", "motion": "stretches Cr–O"}, {"frequency_cm-1": 630, "symmetry": "A1g", "relative_intensity": null, "raman_active": true, "kinetic_energy": "O 93%", "motion": "stretches Cr–O"}, {"frequency_cm-1": 677, "symmetry": "A2u (∥ c)", "relative_intensity": 14, "raman_active": false, "kinetic_energy": "O 93%", "motion": "stretches W–O and Cr–O"}, {"frequency_cm-1": 738, "symmetry": "B2u", "relative_intensity": null, "raman_active": false, "kinetic_energy": "O 93%", "motion": "stretches W–O and Cr–O"}, {"frequency_cm-1": 815, "symmetry": "B1g", "relative_intensity": null, "raman_active": false, "kinetic_energy": "O 100%", "motion": "stretches W–O and Cr–O"}, {"frequency_cm-1": 817, "symmetry": "A1g", "relative_intensity": null, "raman_active": true, "kinetic_energy": "O 99%", "motion": "stretches W–O and Cr–O"}]}, "ground_state": {"method": "r²SCAN+U", "program": "dft", "energy_above_hull_meV_per_atom": 0, "magnetic_order": "antiferromagnetic"}, "notes_on_the_results": {"notes": ["Those differ slightly, which adds to the error of any difference between the runs, and can by itself fail a check.", "HSE06 gave no electronic permittivity. The response to a field didn't converge with the k-points of our usual mesh, and no finer one was run. So PBEsol stood in for HSE06, with a U of 2.8 eV on Cr and 6.2 eV on W. In our tests PBEsol+U's value was 8 to 34% above HSE06's in seven magnets, and 81% in one with a narrow gap, so it doesn't compare well with another crystal's in HSE06.", "The second strongest line, at 339 cm⁻¹, is 92% as strong as the strongest, so a small error could make them change places.", "The Born charges, as means over directions and each element's atoms, are 2.90 for Ba, 3.20 for Cr, 8.18 for W and −2.59 for O. A line's dipole needn't follow from the mean Born charges, since their principal values run from −4.82 to −1.64 for O."]}, "run_times": {"this_property": ["r²SCAN+U finite-difference Γ-point phonons with their ground state (60 atoms, 24 k-points, spin-polarised): 22 min on 16 vCPUs (AMD EPYC).", "r²SCAN+U single point with Berry-phase polarisation, 31 runs (60 atoms, 30 k-points, spin-polarised): 29 s to 1.7 min each on 16 vCPUs, summing to 38 min.", "HSE06 single point (60 atoms, 6 k-points, spin-polarised): 59 s on 16 vCPUs (AMD EPYC).", "HSE06 DFPT permittivity and Born charges with their ground state (60 atoms, 6 k-points, spin-polarised): 3.1 h on 32 vCPUs (Intel Xeon).", "PBEsol+U single point (60 atoms, 12 k-points, spin-polarised): 41 s on 4 vCPUs (AMD EPYC).", "PBEsol+U single point (60 atoms, 48 k-points, spin-polarised): 25 s on 16 vCPUs (AMD EPYC).", "PBEsol+U single point with band energies, 2 runs (60 atoms, 48 k-points, spin-polarised): 56 s (bands at 29 k-points) and 70 s (bands at 40 k-points) on 16 vCPUs (AMD EPYC).", "PBEsol+U DFPT permittivity and Born charges with their ground state (60 atoms, 6 k-points, spin-polarised): 9.3 min on 16 vCPUs (AMD EPYC).", "PBEsol+U DFPT permittivity and Born charges with their ground state (60 atoms, 24 k-points, further k-points of its own for the field's response, spin-polarised): 3.2 min on 16 vCPUs (AMD EPYC).", "Together these used 119 vCPU-hours."]}}